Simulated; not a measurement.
{"formula": "Y3Rh2B2N3", "space_group": "I4/mmm", "property": "optical response and colour of a metal", "method": {"name": "r²SCAN", "program": "dft", "known_error": "In our tests on 21 metals, its reflectance near 633 nm missed the measured one by 4 percentage points in the median, but by 19 to 28 in copper, TiN and AuAl₂, and in an earlier test by 38 in VN."}, "notes": ["The spectrum is that of independent particles, without local fields or spin–orbit coupling. The free electrons' damping isn't calculated, but taken as 0.1 eV. The transitions between bands are smeared by 0.1 eV, and their lifetimes, which would smooth peaks and dips, are left out.", "A reflectance is a flat surface's at normal incidence, and the colour is that of its mirror reflection in daylight. They and ε are means over polarisations. The film is free-standing and has that mean ε, and the sunlight is AM1.5G. The sphere is far smaller than the wavelength, and a value for a range is a mean over photon energy.", "The lowest plasmon is taken as the first energy at which ε₁ rises through zero with an ε₂ under 2, or under 5 if that zero is sharp. The strongest peak of energy loss can lie far higher. Over 8 eV ε₁ often grazes zero, so the plasmon can be many eV wide, and another zero could have counted. Its energy hasn't been tested against measurement."], "structure": {"cell": {"a": 3.635, "c": 19.883}, "sites": [["Y", "2a", 0, 0, 0], ["Y", "4e", 0, 0, 0.3798], ["Rh", "4d", 0, 0.5, 0.25], ["B", "4e", 0, 0, 0.1906], ["N", "2b", 0, 0, 0.5], ["N", "4e", 0, 0, 0.1157]], "relaxed_in": "r²SCAN", "starting_structure": "a calculated one from the Alexandria database"}, "values": {"unscreened_plasma_energy_of_free_electrons_eV": 3.09, "least_unscreened_plasma_energy_over_polarisations_eV": 2.74, "polarisation_of_plasmon_and_onset": "across c", "lowest_plasmon_eV": 12.31, "interband_onset_eV": null, "reflectance_percent": {"450 nm": 32, "550 nm": 31, "633 nm": 35, "650 nm": 36}, "permittivity_at_633_nm": {"ε1": 5.3, "ε2": 6.2}, "interband_ε2": {"0.5 eV": 8.4, "0.75 eV": 5.8, "1 eV": 28, "1.25 eV": 21, "1.5 eV": 9.2, "2 eV": 6.3, "3 eV": 8.3, "5 eV": 6.5}, "colour_CIELAB": {"L*": 64, "a*": 3, "b*": 1, "C*": 3}, "sunlight_absorbed_by_an_opaque_piece_percent": 57, "daylight_through_a_10_nm_film_percent": 49, "width_of_hyperbolic_range_eV": 0.0, "absorption_of_a_small_sphere_in_water_um2_per_um3": {"400 to 700 nm": 18, "700 to 1350 nm": 7.1}, "mean_interband_ε2_from_800_to_2500_nm": 16}, "ground_state": {"method": "r²SCAN", "program": "dft", "energy_above_hull_meV_per_atom": 16, "magnetic_order": "none"}, "notes_on_the_results": {"notes": ["The free electrons' plasma energy is 3.09 eV (3.3 across c and 2.7 along c). The plasmon is given for light polarised across c, where the crystal conducts best. That polarisation's ε₁ first rises through zero at 0.65 eV, but with an ε₂ of 9.1 that is too damped to count as a plasmon. The lowest zero that is sharp, or has little loss, is the plasmon at 12.31 eV. By axis, the lowest plasmons are: none under 8 eV (a zero at 0.65 eV is too damped) across c and 0.71 eV along c.", "Up to 8 eV, the mean ε₂ of the transitions between bands has local peaks of 35 at 1.1 eV, 9.2 at 3.4 eV and 7.1 at 6.5 eV. For light polarised across c, the ε₂ of the transitions between bands is already over 1 at 0.3 eV, the lowest energy that is looked at, so no onset is given. A clear window, in which it stays under 1 just above the plasmon, is looked for only where the plasmon lies under 5 eV.", "At 633 nm, depending on the polarisation, it reflects 33% across c and 38% along c, a contrast of 5 points.", "Between 0.5 and 5 eV, a small sphere of it in water absorbs with its most prominent peak at 0.65 eV, where its cross-section for each volume is 11 μm² per μm³ and ε is −3.6 + 3.5i for the polarisation that absorbs most. By 5 eV that cross-section has risen further, to 46. The sphere's plasmon needs ε₁ near −3.5 and a small ε₂.", "From 4.03 eV to 4.93 eV, ε₁ is negative for one polarisation and positive for another, and that is the widest of several such stretches. But to count as hyperbolic it has to be larger in size than ε₂ in both, and no such range is 0.05 eV wide. Within that stretch it comes nearest at 4.40 eV, where ε is 4.9 + 5.8i across c and −0.98 + 8.3i along c."]}, "run_times": {"this_property": ["r²SCAN single point with independent-particle optics (10 atoms, 576 k-points, 113 bands, k·p interpolation between the k-points): 72 s on 4 vCPUs (AMD EPYC)."]}}